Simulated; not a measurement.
{"formula": "Ba5O4", "space_group": "I4/m", "property": "plasma frequency and Fermi velocity", "method": {"name": "r²SCAN+rVV10", "program": "The DFT code and BoltzTraP2 26.3.1", "known_error": "In our tests on 28 metals, its plasma frequencies missed the measured ones by 13% in the median and were mostly too high, most of all in the magnets Fe and FeSn, at 1.7 and 2.6 times the measured."}, "notes": ["BoltzTraP2 interpolated the bands from 395 irreducible k-points. The sums over the Fermi surface are at 300 K, without spin–orbit coupling. The plasma frequency is Drude's, unscreened. All electrons are taken to have one mean free path λ, which isn't calculated. Correlations that make electrons heavier are left out."], "values": {"plasma_frequency_eV": 2.9, "rms_fermi_velocity_1e5_m_per_s": 4.92, "resistivity_times_mean_free_path_1e-16_ohm_m2": 29.6, "lowest_plasma_frequency_eV": 2.1, "highest_plasma_frequency_eV": 4.04, "resistivity_times_mean_free_path_along_best_axis_1e-16_ohm_m2": 16.1, "resistivity_times_mean_free_path_along_worst_axis_1e-16_ohm_m2": 50.8}, "structure": {"cell": {"a": 8.808, "c": 5.542}, "sites": [["Ba", "2a", 0, 0, 0], ["Ba", "8h", 0.1868, 0.3896, 0], ["O", "8h", 0.0999, 0.701, 0]], "relaxed_in": "r²SCAN+rVV10", "starting_structure": "a calculated one from the Alexandria database"}, "ground_state": {"method": "r²SCAN+rVV10", "program": "dft", "energy_above_hull_meV_per_atom": 62, "magnetic_order": "none"}, "notes_on_the_results": {"notes": ["The plasma frequency is 2.10 eV in the ab plane and 4.04 along c, with a root mean square of 2.90. On their own k-mesh, these sums have 0.32 states per eV and atom at the Fermi level.", "The resistivity times λ is 50.8 × 10⁻¹⁶ Ω m² in the ab plane and 16.1 along c, with a harmonic mean of 29.6."]}, "run_times": {"this_property": ["r²SCAN+rVV10 single point with band energies, 5 runs (9 atoms, 256 k-points): from 5 s (bands at 56 k-points) to 18 s (bands at 320 k-points) on 16 vCPUs (AMD EPYC), summing to 61 s.", "BoltzTraP2, band interpolation and Boltzmann transport, 3 runs (9 atoms, 4 bands): from 3 s (56 irreducible k-points) to 4 s (395 irreducible k-points) on 4 vCPUs (AMD EPYC), summing to 11 s.", "Together these used 17 vCPU-minutes."]}}